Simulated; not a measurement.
{"formula": "Ce3CBi", "space_group": "Pm-3m", "property": "Bader charges", "method": {"name": "r²SCAN, with Bader's analysis of the density", "program": "our DFT code", "known_error": "In our tests on over 100 crystals, our DFT code's and VASP's mean charges of an element differed by 0.01 e in the median, and by about 0.3 e at most, in perchlorates, where our DFT code's match a calculation with all the electrons."}, "notes": ["A Bader charge is not an oxidation state: in a salt it's usually smaller, and in an alloy it also counts how the atoms share the space.", "Our own script averages the atoms' charges, and gives any maximum of the density on a bond between two like atoms of a non-metal or metalloid to those atoms.", "Electrons between the atoms, as in an electride, count as an atom's unless the density has a maximum there.", "The values leave out spin–orbit coupling.", "The remaining notes are on the crystal's structure and ground state.", "r²SCAN leaves the 4f electron of trivalent Ce at the Fermi level, which can make an insulator a metal. A partly filled 4f shell has several states in r²SCAN, and a calculation can end in one that is up to 0.1 eV per atom above the lowest.", "r²SCAN can give a metal moments that are too large, or that the real one lacks, and can choose the wrong order."], "caution": "The crystal's structure or ground state is in some doubt; see the notes after the results.", "structure": {"cell": {"a": 5.067}, "sites": [["Ce", "3c", 0, 0.5, 0.5], ["C", "1b", 0.5, 0.5, 0.5], ["Bi", "1a", 0, 0, 0]], "relaxed_in": "r²SCAN", "starting_structure": "a calculated one from the Alexandria database"}, "values": {"mean_charges_e": {"Ce": 1.25, "C": -1.96, "Bi": -1.78}, "mean_basin_volumes_Å3": {"Ce": 23.3, "C": 16.0, "Bi": 44.0}}, "ground_state": {"method": "r²SCAN", "program": "our DFT code", "energy_above_hull_meV_per_atom": 5, "magnetic_order": "ferromagnetic", "kind_of_order_is_decided_in_this_method": false}, "notes_on_the_results": {"notes": ["The remaining notes are on the crystal's structure and ground state.", "The magnetic order is undecided, since the lowest states are too close to rank with confidence."]}, "run_times": {"this_property": ["Our DFT code, r²SCAN single point with Bader charges (5 atoms, 686 k-points, spin-polarised): 76 s on 4 vCPUs (Intel Xeon)."]}}